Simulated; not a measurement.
{"formula": "BaPd(IO3)4", "space_group": "P1", "property": "band gap", "method": {"name": "HSE06, without phonons or spin–orbit coupling, but for the values that name the coupling", "program": "dft", "known_error": "We have no test on such crystals, and in our tests on nine compounds of Pd, Pt or Ir without moments, none an oxide, fluoride or chloride, HSE06 missed the measured gap by 0.3 eV on average, either way."}, "notes": ["If this gap lies between the filled and the empty d levels of Pd, excitations within that shell can absorb light far below it.", "The change that spin–orbit coupling makes to the gap is from HSE06 made self-consistent with it.", "Coordinates of k are in the reciprocal axes of the conventional cell."], "structure": {"cell": {"a": 5.835, "b": 7.374, "c": 8.109, "alpha": 105.35, "beta": 94.36, "gamma": 112.66}, "sites": [["Ba", "1a", 0.0008, 0.0003, 0.0003], ["Pd", "1a", 0.2191, 0.9977, 0.4747], ["I", "1a", 0.3011, 0.6928, 0.6898], ["I", "1a", 0.3075, 0.6432, 0.1739], ["I", "1a", 0.6111, 0.3441, 0.848], ["I", "1a", 0.6823, 0.308, 0.3425], ["O", "1a", 0.0326, 0.3955, 0.0943], ["O", "1a", 0.0801, 0.7809, 0.5928], ["O", "1a", 0.111, 0.7894, 0.2356], ["O", "1a", 0.1692, 0.697, 0.8862], ["O", "1a", 0.2919, 0.2109, 0.7066], ["O", "1a", 0.3401, 0.2131, 0.3528], ["O", "1a", 0.424, 0.6436, 0.3865], ["O", "1a", 0.483, 0.3109, 0.0417], ["O", "1a", 0.5765, 0.9396, 0.774], ["O", "1a", 0.6306, 0.6018, 0.8781], ["O", "1a", 0.688, 0.0639, 0.2283], ["O", "1a", 0.8121, 0.3393, 0.5637]], "relaxed_in": "r²SCAN", "starting_structure": "a measured one from the Crystallography Open Database"}, "values": {"band_gap_eV": 3.86, "gap_type": "indirect", "valence_top_at": "zone-boundary point k = (0, 0, 0.5)", "conduction_bottom_at": "zone-boundary point k = (0.5, 0, −0.5)", "least_direct_gap_eV": 3.92, "least_direct_gap_at": "zone-boundary point k = (0.5, 0, −0.5)", "band_gap_with_spin_orbit_eV": 3.78, "least_direct_gap_with_spin_orbit_eV": 3.81}, "measured": ["Measured: band gap 1.97 eV (UV-vis diffuse reflectance)."], "ground_state": {"method": "r²SCAN", "program": "dft", "energy_above_hull_meV_per_atom": 0, "band_gap_eV": 2.35, "band_gap_with_spin_orbit_eV": 2.29, "magnetic_order": "none"}, "run_times": {"this_property": ["HSE06 single point with band energies, 2 runs (18 atoms): 31 s (18 k-points, bands at 2 k-points) and 1.7 min (36 k-points, bands at 7 k-points) on 16 vCPUs.", "HSE06+SOC single point with band energies (18 atoms, 18 k-points, bands at 2 k-points): 2.5 min on 32 vCPUs (AMD EPYC).", "Together these used 1.9 vCPU-hours."]}}